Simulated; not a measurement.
{"formula": "Sr3Sc2O5Te", "space_group": "P4/mmm", "property": "phonon spectrum", "method": {"name": "harmonic phonons by finite displacements in r²SCAN", "program": "Our DFT code for the forces and phonopy 4.13 for the interpolation, with our own scripts for the force constants and sums", "known_error": "In our tests of r²SCAN, 11 of 136 crystals with a measured structure had an imaginary mode, and in 7 crystals whose lowest mode was at 20i to 73i cm⁻¹, VASP's lay within 9 cm⁻¹ of it."}, "notes": ["The force constants are from frozen waves at 8 distinct wavevectors, on a superlattice that is at least 11 Å across.", "The LO–TO splitting is from Born charges and ε∞ found by perturbation theory in our DFT code with r²SCAN.", "The optical frequencies at Γ are without the shift of the longitudinal modes.", "The zone's boundary is listed only where a wave doubles the cell.", "The dispersion's lines are in the reciprocal axes of the conventional cell, and run from Γ up to the wave that doubles the primitive cell. A point with * is interpolated, which is least sure for the lowest branches, and can make a real mode imaginary. At ζ = 0 the longitudinal modes have their shift for that direction.", "A negative frequency is an imaginary one.", "The values leave out spin–orbit coupling.", "The remaining notes are on the crystal's structure and ground state.", "The gap in r²SCAN is typically 20 to 30% too narrow, by our tests."], "caution": "Some of these results are doubtful; see the notes after them.", "structure": {"cell": {"a": 4.129, "c": 11.179}, "sites": [["Sr", "1a", 0, 0, 0], ["Sr", "2g", 0, 0, 0.3307], ["Sc", "2h", 0.5, 0.5, 0.1757], ["O", "1c", 0.5, 0.5, 0], ["O", "4i", 0, 0.5, 0.1974], ["Te", "1d", 0.5, 0.5, 0.5]], "relaxed_in": "r²SCAN", "starting_structure": "a calculated one, made by putting other elements into a structure from the Materials Project or the Crystallography Open Database and relaxing it with the learned potential PET-OMat"}, "values": {"has_imaginary_modes": true, "most_imaginary_frequency_cm-1": -69, "most_imaginary_at": "M", "highest_frequency_cm-1": 820, "optical_frequencies_at_gamma_cm-1": [-20, -20, 63, 76, 76, 90, 90, 137, 147, 158, 158, 176, 197, 197, 209, 222, 229, 229, 282, 304, 304, 309, 309, 333, 486, 498, 498, 499, 499, 749], "highest_longitudinal_frequency_at_gamma_cm-1": 819, "frequencies_at_zone_boundary_cm-1": {"M": [-69, -69, 46, 50, 50, 76, 101, 101, 136, 138, 138, 148, 148, 149, 152, 154, 202, 250, 250, 311, 311, 365, 383, 383, 404, 404, 443, 452, 478, 480, 596, 693, 754], "A": [-66, -66, 52, 53, 53, 79, 101, 101, 128, 142, 142, 144, 144, 149, 154, 157, 213, 247, 247, 314, 314, 356, 382, 382, 405, 405, 445, 450, 478, 480, 596, 689, 760], "Z": [-19, -19, 43, 43, 47, 47, 65, 73, 101, 101, 141, 151, 157, 157, 194, 197, 197, 210, 221, 229, 229, 278, 304, 304, 309, 309, 437, 486, 497, 497, 500, 500, 820], "X": [-16, 36, 46, 72, 76, 82, 103, 116, 117, 123, 126, 150, 154, 166, 179, 224, 234, 257, 272, 282, 287, 289, 323, 324, 337, 402, 445, 466, 480, 481, 564, 645, 746], "R": [36, 37, 46, 61, 72, 96, 105, 108, 123, 125, 138, 140, 145, 151, 188, 223, 234, 257, 268, 287, 289, 302, 323, 324, 341, 388, 441, 470, 479, 482, 565, 639, 754]}, "dispersion_cm-1": {"(ζ, 0, 0)": {"ζ = 0": [-20, 0, 0, 0, 62, 63, 76, 76, 90, 90, 137, 147, 158, 175, 176, 197, 197, 209, 222, 229, 232, 281, 304, 304, 309, 333, 397, 486, 498, 498, 499, 606, 749], "ζ = 1/4*": [27, 38, 62, 66, 69, 74, 94, 95, 104, 106, 123, 145, 156, 167, 174, 212, 226, 243, 245, 251, 257, 301, 312, 316, 316, 387, 422, 439, 492, 494, 535, 639, 750], "ζ = 1/2": [-16, 36, 46, 72, 76, 82, 103, 116, 117, 123, 126, 150, 154, 166, 179, 224, 234, 257, 272, 282, 287, 289, 323, 324, 337, 402, 445, 466, 480, 481, 564, 645, 746]}, "(ζ, ζ, 0)": {"ζ = 0": [-20, 0, 0, 0, 62, 63, 76, 76, 90, 90, 137, 147, 158, 175, 176, 197, 197, 209, 222, 229, 232, 281, 304, 304, 309, 333, 397, 486, 498, 498, 499, 606, 749], "ζ = 1/4": [-18, 42, 48, 67, 73, 84, 89, 103, 109, 111, 133, 136, 144, 167, 177, 210, 222, 239, 272, 279, 287, 306, 319, 329, 351, 415, 417, 438, 486, 488, 567, 671, 754], "ζ = 1/2": [-69, -69, 46, 50, 50, 76, 101, 101, 136, 138, 138, 148, 148, 149, 152, 154, 202, 250, 250, 311, 311, 365, 383, 383, 404, 404, 443, 452, 478, 480, 596, 693, 754]}, "(0, 0, ζ)": {"ζ = 0": [-20, -20, 0, 0, 0, 76, 76, 90, 90, 109, 143, 147, 158, 158, 185, 197, 197, 209, 222, 229, 229, 281, 304, 304, 309, 309, 436, 486, 498, 498, 499, 499, 819], "ζ = 1/4*": [-20, -20, 23, 23, 35, 64, 64, 97, 97, 97, 141, 150, 158, 158, 190, 197, 197, 209, 222, 229, 229, 280, 304, 304, 309, 309, 436, 486, 497, 497, 499, 499, 819], "ζ = 1/2": [-19, -19, 43, 43, 47, 47, 65, 73, 101, 101, 141, 151, 157, 157, 194, 197, 197, 210, 221, 229, 229, 278, 304, 304, 309, 309, 437, 486, 497, 497, 500, 500, 820]}}, "density_of_states": {"bin_width_cm-1": 50, "percent_of_modes": [7, 12, 17, 8, 9, 8, 9, 5, 5, 8, 1, 2, 1, 2, 0, 3, 0], "percent_imaginary": 2.2}, "mean_frequency_cm-1": null, "zero_point_energy_meV_per_atom": null, "vibrational_entropy_J_per_K_mol_atoms": null, "isochoric_heat_capacity_J_per_K_mol_atoms": null}, "ground_state": {"method": "r²SCAN", "program": "our DFT code", "energy_above_hull_meV_per_atom": 14, "magnetic_order": "none"}, "notes_on_the_results": {"notes": ["There are imaginary modes at 7 of the 8 wavevectors that were calculated. The lowest calculated mode is 69i cm⁻¹ at M. It has 80% of its kinetic energy on O and 17% on Sr. O moves furthest. So the crystal would distort at 0 K, unless zero-point motion prevents it. Heat can make such a structure stable, which harmonic phonons can't show.", "The sums over the modes don't count as values, since they need every mode to be real. With every imaginary mode, which is 2.2% of all, taken as a real one of the same size, the sums over the zone give a mean frequency of 259 cm⁻¹, a zero-point energy of 48.1 meV per atom, and at 298 K an entropy of 29.2 and a heat capacity of 21.2 J/(K·mol of atoms). The lowest gap in the spectrum runs from 693 to 746 cm⁻¹."]}, "run_times": {"this_property": ["Our DFT code, r²SCAN single point, 13 runs (11 atoms, 128 k-points): 13 to 38 s each on 4 vCPUs (AMD EPYC), summing to 6.4 min.", "Our DFT code, r²SCAN single point, 34 runs: from 14 s (22 atoms, 64 k-points) to 50 s (44 atoms, 32 k-points) on 16 vCPUs, summing to 14 min.", "Our DFT code, r²SCAN DFPT permittivity and Born charges with their ground state (11 atoms, 100 k-points, further k-points of its own for the field's response): 16 s on 16 vCPUs (AMD EPYC).", "phonopy, phonon spectrum and thermal properties from given force constants (11 atoms): 3 s on 4 vCPUs (Intel Xeon).", "phonopy, phonon density of states from given force constants (11 atoms): 1 s on 4 vCPUs (Intel Xeon).", "phonopy, phonon dispersion from given force constants (11 atoms): 1 s on 4 vCPUs (Intel Xeon).", "Together these used 4.3 vCPU-hours."]}}